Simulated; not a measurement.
{"formula": "YOF", "space_group": "R-3m", "property": "band gap under pressure", "method": {"name": "r²SCAN, from cells of slightly less and more volume with the shape and atoms relaxed, at 0 K", "program": "dft", "known_error": "In our tests of r²SCAN on nine mostly stiff crystals without moments, the gap's dE/d ln V was on average 1.0 eV from the measured one and its dE/dP 7 meV per GPa, though a soft crystal's error per GPa can be many times that."}, "notes": ["The remaining notes are on the crystal's structure and ground state.", "The gap in r²SCAN is typically 20 to 30% too narrow, by our tests."], "values": {"gap_slope_with_pressure_meV_per_GPa": 13.1, "gap_slope_with_log_volume_eV": -1.92, "least_direct_gap_slope_with_log_volume_eV": -1.92, "hydrostatic_bulk_modulus_GPa": 146}, "structure": {"cell": {"a": 3.797, "c": 18.904}, "sites": [["Y", "6c", 0, 0, 0.2415], ["O", "6c", 0, 0, 0.1213], ["F", "6c", 0, 0, 0.3695]], "relaxed_in": "r²SCAN", "starting_structure": "a measured one from the Crystallography Open Database"}, "ground_state": {"method": "r²SCAN", "program": "dft", "energy_above_hull_meV_per_atom": 0, "band_gap_eV": 5.49, "magnetic_order": "none"}, "notes_on_the_results": {"notes": ["With 2% less and more volume (steps of 0.02 in ln V), and the shape and atoms relaxed, the pressure changes by +3.06 and −2.79 GPa, which is a bulk modulus of 146 GPa. Each 1% of volume changes a by 0.31% and c by 0.39%.", "The r²SCAN gap changes by +38 meV when squeezed and by −39 meV when stretched, so dE/d ln V is −1.92 eV and dE/dP is 13.1 meV per GPa.", "The gap stays direct, so the least direct gap has nearly the same slope."]}, "run_times": {"this_property": ["r²SCAN relaxation in a fixed cell, 5 runs (6 atoms, 500 k-points): from 11 s (1 step) to 37 s (5 steps) on 4 vCPUs, summing to 99 s.", "r²SCAN single point with band energies, 3 runs (6 atoms, 108 k-points, bands at 40 k-points): 4 s each on 4 vCPUs, summing to 12 s.", "Together these used 7.4 vCPU-minutes."]}}